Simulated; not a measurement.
{"title": "A matched pair for the selective deposition of Mo: MoO₂Cl₂, with SiMe₃(NMe₂) as the inhibitor, on Mo(110) and on GaN", "precursor": "MoO₂Cl₂ [dichlorodioxomolybdenum]", "inhibitor": "SiMe₃(NMe₂) [(dimethylamino)trimethylsilane]", "co-reactant": "H₂ [hydrogen]", "series": ["Selective deposition: MoO₂Cl₂ [dichlorodioxomolybdenum], after SiMe₃(NMe₂) [(dimethylamino)trimethylsilane], on two surfaces. The first is bare Mo(110), and the second is each member in turn"], "method": "Plane-wave PAW DFT, on periodic slabs. Learned potentials quenched any glass and proposed the poses and paths, and r²SCAN+rVV10 refined the lowest, so it gives the structures, bond lengths and charges. The other functionals' energies are single points on those structures, with hybrids only where the slab has a gap. A lower pose or path may exist, and only a few sorts of first reaction were searched. On a layer those were up to three sorts at what is left of the surface, and one attack on the inhibitor.", "known_errors": "Such calculations failed our test of whether they predict a measured selectivity. A kinetic rule, which we fixed beforehand, turned their energies into a call of growth on one surface, on the other, or with no selectivity. It was right for 22 of 50 published cases (44%), where always saying “no selectivity” is right for 25. Of the 25 selective cases it got 6 and had 3 backwards, and it called 9 of the other 25 selective. Where all the functionals agreed it was right for 19 of 38. On 24 further cases it got 11, as does that same guess. This tests the slabs, the energies and that rule together, and says nothing of any one energy's accuracy. The simpler comparisons of rates that are given here weren't tested themselves, and neither they nor the methods' agreement should be read as a forecast of whether or where a film grows. Each surface is one small, ideal patch, which is taken to stay as it is. A rate is that of the most reactive site that was found, however scarce, so a face with few such sites can seem as reactive as one with many. Steps, grain boundaries, dirt, later reactions, the precursor's decomposition in the gas and the growth of nuclei are left out, so a ratio of first steps' rates isn't a film's selectivity. This method's transition states missed our check against measurements: r²SCAN+rVV10 put 18 of 19, mostly of small molecules on silicon and metals, lower against the gas than experiments do, and was off by 0.38 eV on average (76% of their mean size, or 3.7 decades in a rate at 250 °C), and rev-vdW-DF2 by 0.30 eV (59%). A second check judged r²SCAN+rVV10's mean errors by pass marks that we fixed beforehand. Its measurements are mostly of small molecules, and its desorptions mostly of weakly bound ones, near 200 K. The 55 free-energy barriers to desorption from metals were 22% off, mostly too high, which passes, but is no better than guessing one value for all (rev-vdW-DF2 was 30% off, mostly too low, and misses). Without Au and Ag r²SCAN+rVV10's error is 32%, which would miss. The 31 on bare oxides and graphite were 18% off, which passes (rev-vdW-DF2 was 29% off, and misses). The 20 prefactors of desorption were 1.5 decades off, mostly too high, which only just passes, but is no better than guessing one value for all. The 16 free-energy barriers to a first reaction on metals were 26% off, mostly too low, which misses (rev-vdW-DF2 was 26% off, mostly too low, and misses). The 14 free-energy barriers to a layer's decomposition on metals were 51% off, mostly too high, which misses, and is no better than guessing one value for all (rev-vdW-DF2 was 50% off, and misses). The worst was four times too high, in a perfect layer that left its fragments no free site, and 3 more layers gave no value. The 10 chances that a precursor reacts at a collision were 4.2 decades off, too high in 8, which misses, and is no better than guessing one value for all (rev-vdW-DF2 was 4.0 decades off, too high in 8, and misses). About half of those references are our estimates from the dose that saturates a face, whereas the calculation is for its best site. The 12 chances that H₂ or CH₄ reacts at a collision with a metal were 1.6 decades off, too high in 12, which passes (rev-vdW-DF2 was 1.0 decades off, too high in 10, and passes). The 43 full layers' densities were 27% off, which misses. On metals the outcome was right for 42 of 43 molecules that react on heating, and 18 of 27 that leave whole, which misses. Another 5 of its slowest cases hadn't ended. No rate was checked for a precursor of Mo, Ru or Hf, on a native oxide, or for any precursor on a layer. The GaN slab isn't in its lowest form. The values here count from the slab as it was prepared, unless they say otherwise.", "definitions": "Energies are electronic ones, in eV, with no zero-point term. A binding energy, a top and a reaction energy count from the surface and the molecule apart, and are negative where they lie lower. A reaction's top is its highest saddle, or what stands in for one, and its products may lie higher still. Its barrier is that top above the whole molecule's bound state, as it's given. No barrier was searched between that state and the gas or a path's start, so the desorption barrier is taken as the binding's size. A reaction's values are those of the site where its path was followed, and its product may lie lower at another. A table of the fastest reaction's rates takes each method's own fastest at each temperature. But on a layer each reaction's way in from the gas was followed too, and gives the top where it's the harder step. A layer's loss counts from the intact layer, with any co-reactant apart. It's that of one of the better-held molecules, so a weaker one may go sooner, and the last ones later. A method that has no value for it is given r²SCAN+rVV10's in the fates. Those and the uptakes are a freshly dosed layer's, before any co-reactant. A star marks what is bound to the surface, and ·H a molecule or ligand that has taken up a hydrogen.", "rates": {"about": "Rates are by transition-state theory, from each named method's energies on r²SCAN+rVV10's structures, with a value for each temperature. The spread is the range of the methods' logarithms. rev-vdW-DF2 and optB88-vdW are close kin, so their agreement shows little. Gases are ideal, with their translation, rigid rotation, symmetry number and spin. Calculated vibrations are r²SCAN+rVV10's harmonic ones, of the whole molecule and of the surface's light atoms that it engages. A small imaginary one counts as real, and any under 50 cm⁻¹ is raised to that. Vibrations from the clean face are r²SCAN+rVV10's harmonic ones for the same sort of state without the inhibitor, so they leave out any entropy that crowding takes. Estimated vibrations come from a rule of ours, which turns a gas's rigid motions into soft vibrations and is fitted to calculated ones, so their prefactors are only typical ones. On 919 calculated states, most of them outside that fit, it misses the free energy's thermal part by 12% on average (about 13-fold in a rate at 280 °C), and by far more with bulky ligands, so it's shifted to match a like calculated state where there is one. Every site is taken to cover 0.2 nm², to match the calculated one, to ignore its neighbours and to trap each molecule that strikes it while it's empty. Desorption follows from that by detailed balance. “At once” marks a constant over kT/h, about 10¹³ s⁻¹, where this theory fails and no spread is given. A reaction's rate is how fast an unreacted site is converted for good, if that were its only reaction. A product can fall back until its by-product leaves, or until a further step uses it up, which is assumed to take a second. Only the time that a site spends unreacted is counted, so a rate can exceed that step's. A reaction with no barrier, whose product lies below the bound molecule, is taken straight from the gas, with no wait as that molecule, so its rate is an upper limit. A layer's group that leaves as a molecule counts as lost only once it's in the gas. An H atom that splits off an arriving molecule on a metal is assumed not to return. The rate includes the wait for a molecule, so it can't exceed the collisions, and methods that all reach that limit may still differ on the barrier. Tunnelling, other conformers and a weakly bound molecule's free gliding are left out, so the spread isn't the whole error. These are single steps on an ideal face, and not rates of growth.", "celsius": [250, 400, 550], "pressures_Pa": {"precursor": 10, "inhibitor": 100, "co-reactant": 100}}, "surfaces": {"Mo(110)": {"is": "bare Mo(110)", "work_function_eV": {"r²SCAN+rVV10": 4.74}}, "GaN": {"is": "GaN(0001), with OH on three in four of the top Ga atoms and H₂O on the rest", "note": "The slab is undoped, so the field of the crystal's spontaneous polarisation isn't screened by carriers.", "slab's_band_edges_from_the_vacuum_eV": {"r²SCAN+rVV10": {"highest_filled": -6.6, "lowest_empty": -3.56}, "HSE06-D3(BJ)": {"highest_filled": -7.2, "lowest_empty": -3.44}}}}, "precursor_on_the_clean_surfaces": {"Mo(110)": {"cell": "1.12 nm², 64 atoms before the gas, 3×3 k-points and 540 eV", "doubts": ["Some of these results are doubtful; see the notes after them."], "whole_molecule": {"held_by": "4 bonds between its Mo and the face's Mo, 4 bonds between its O and the face's Mo and 5 bonds between its Cl and the face's Mo", "shortest_distances_Å": {"its Mo to the face's Mo": 2.39, "its O to the face's Mo": 1.91, "its Cl to the face's Mo": 2.51}, "its_most_stretched_bond": "Mo–Cl, by 27%", "bader_charge_of_the_bound_molecule_e": -2.42, "binding_energy_eV": {"r²SCAN+rVV10": -5.06, "rev-vdW-DF2": -4.54, "optB88-vdW": -4.52, "spread": "0.54 eV (11%)"}, "vibrations": "calculated", "desorption": {"log10_prefactor_per_second_at_400_C": 17.6, "log10_rate_constant_per_second": {"r²SCAN+rVV10": [-30.1, -19.5, -12.7], "rev-vdW-DF2": [-25.1, -15.5, -9.5], "optB88-vdW": [-24.9, -15.4, -9.4], "spread": [5.2, 4.1, 3.3]}}}, "fastest_reaction_by_r²SCAN+rVV10_at_400_C": {"equation": "MoO₂Cl₂ → MoO₂Cl* + Cl*", "doubts": ["Some of these results are doubtful; see the notes after them."], "sort": "scission of its Mo–Cl bond", "bader_charge_of_the_gas's_atoms_at_its_end_e": -2.71, "vibrations": "calculated", "notes_on_the_results": {"doubts": ["No barrier was found on the path to its product, so its rate is an upper limit.", "Its reaction energy is that of a lower form of the product, to which no way was calculated."]}}, "log10_rate_of_the_fastest_reaction_per_site_per_second": {"r²SCAN+rVV10": [4.2, 4.2, 4.1], "rev-vdW-DF2": [4.2, 4.2, 4.1], "optB88-vdW": [4.2, 4.2, 4.1], "spread": [0.0, 0.0, 0.0]}, "other_reactions": [{"equation": "MoO₂Cl₂ → MoOCl* + O* + Cl*, in which further bonds part too", "doubts": ["Some of these results are doubtful; see the notes after them."], "r²SCAN+rVV10": {"top_eV": -5.16}, "notes_on_the_results": {"doubts": ["Another proposed path, which might be lower, came to nothing in DFT.", "One of its bonds parts where no saddle was located, so its saddle is that of another stage.", "Bonds other than its own changed too, and the energies include that."]}}], "notes_on_the_results": {"doubts": ["The bound molecule has a bond far longer than in the gas (Mo–Cl, by 27%), so it's only loosely called whole.", "The single point of the bound molecule has a force of 0.18 eV/Å, where the run that made its structure had 0.02. That run had no spin, and the single point has moments."]}}, "GaN": {"cell": "1.05 nm², 132 atoms before the gas, 2×2 k-points and 540 eV", "doubts": ["Some of these results are doubtful; see the notes after them."], "whole_molecule": {"held_by": "2 bonds between its Mo and the face's O, 1 bond between its O and the face's Ga, 4 hydrogen bonds between its Cl and the face's H and 1 hydrogen bond between its O and the face's H", "shortest_distances_Å": {"its Mo to the face's O": 1.8, "its O to the face's Ga": 1.88, "its Cl to the face's H": 2.08}, "its_most_stretched_bond": "Mo–Cl, by 11%", "bader_charge_of_the_bound_molecule_e": -0.48, "binding_energy_eV": {"r²SCAN+rVV10": -1.63, "rev-vdW-DF2": -1.14, "optB88-vdW": -1.31, "HSE06-D3(BJ)": -1.64, "ωB97M-V": -1.47, "spread": "0.50 eV (31%)"}, "vibrations": "calculated", "desorption": {"log10_prefactor_per_second_at_400_C": 19.4, "log10_rate_constant_per_second": {"r²SCAN+rVV10": [4.4, 7.8, 9.9], "rev-vdW-DF2": [9.2, 11.5, 12.9], "optB88-vdW": [7.6, 10.2, 11.9], "HSE06-D3(BJ)": [4.4, 7.8, 9.9], "ωB97M-V": [6.1, 9.1, 10.9], "spread": [4.8, 3.7, 3.0]}}}, "fastest_reaction_by_r²SCAN+rVV10_at_400_C": {"equation": "O–H* + MoO₂Cl₂ → O–MoO₂Cl* + HCl", "sort": "exchange of its Cl with the face's O–H", "lengths_at_its_top_Å": {"O–H, parting": 1.37, "H–Cl, forming": 1.44, "Mo–O, forming": 1.96}, "barrier_eV": {"r²SCAN+rVV10": 1.11, "rev-vdW-DF2": 1.03, "optB88-vdW": 1.06, "HSE06-D3(BJ)": 1.1, "ωB97M-V": 1.24, "spread": "0.21 eV (19%)"}, "top_eV": {"r²SCAN+rVV10": -0.52, "rev-vdW-DF2": -0.12, "optB88-vdW": -0.24, "HSE06-D3(BJ)": -0.54, "ωB97M-V": -0.22, "spread": "0.42 eV (81%)"}, "reaction_energy_with_the_by_product_in_the_gas_eV": {"r²SCAN+rVV10": -0.38, "rev-vdW-DF2": -0.07, "optB88-vdW": -0.14, "HSE06-D3(BJ)": -0.45, "ωB97M-V": -0.19, "spread": "0.38 eV (100%)"}, "desorption_barrier_of_the_by_product_eV": {"r²SCAN+rVV10": 0.42, "rev-vdW-DF2": 0.33, "optB88-vdW": 0.39, "HSE06-D3(BJ)": 0.41, "ωB97M-V": 0.38, "spread": "0.09 eV (21%)"}, "vibrations": "calculated", "log10_prefactor_per_second_at_400_C": 12.6, "notes_on_the_results": {"doubts": ["A path with a saddle 0.51 eV lower was passed over, for its poorer product or its other stages."]}}, "log10_rate_of_the_fastest_reaction_per_site_per_second": {"r²SCAN+rVV10": [2.7, 1.6, 0.8], "rev-vdW-DF2": [-1.0, -1.4, -1.6], "optB88-vdW": [0.2, -0.5, -0.9], "HSE06-D3(BJ)": [2.8, 1.7, 0.9], "ωB97M-V": [0.0, -0.6, -1.0], "spread": [3.8, 3.1, 2.5]}, "other_reactions": [{"equation": "O–H* + MoO₂Cl₂ → O–MoOCl₂(OH)*", "r²SCAN+rVV10": {"top_eV": -0.74, "reaction_energy_eV": -0.96}, "notes_on_the_results": {"doubts": ["At 400 °C its product mostly falls back."]}}], "notes_on_the_results": {"doubts": ["The face has rearranged under the bound molecule, in that 1 of its Ga–O and 3 of its O–H bonds parted. The binding includes that, and no barrier to it was searched for."]}}}, "inhibitor_on_the_clean_surfaces": {"Mo(110)": {"cell": "1.12 nm², 64 atoms before the gas, 3×3 k-points and 510 eV", "whole_molecule": {"held_by": "1 bond between its N and the face's Mo", "shortest_distances_Å": {"its N to the face's Mo": 2.45}, "its_most_stretched_bond": "Si–N, by 5%", "bader_charge_of_the_bound_molecule_e": -0.12, "binding_energy_eV": {"r²SCAN+rVV10": -1.33, "rev-vdW-DF2": -1.1, "optB88-vdW": -1.15, "spread": "0.23 eV (17%)"}, "vibrations": "calculated", "desorption": {"log10_prefactor_per_second_at_400_C": 18.3, "log10_rate_constant_per_second": {"r²SCAN+rVV10": [6.1, 8.9, 10.6], "rev-vdW-DF2": [8.4, 10.6, 12.0], "optB88-vdW": [7.9, 10.3, 11.7], "spread": [2.3, 1.7, 1.4]}}}, "fastest_reaction_by_r²SCAN+rVV10_at_400_C": {"equation": "SiMe₃(NMe₂) → C₅H₁₄NSi* + H*, by C–H scission", "doubts": ["Some of these results are doubtful; see the notes after them."], "sort": "scission of one of its C–H bonds", "lengths_at_its_top_Å": {"C–H, parting": 1.43}, "bader_charge_of_the_gas's_atoms_at_its_end_e": -1.11, "barrier_eV": {"r²SCAN+rVV10": 0.41, "rev-vdW-DF2": 0.4, "optB88-vdW": 0.48, "spread": "0.08 eV (20%)"}, "top_eV": {"r²SCAN+rVV10": -0.92, "rev-vdW-DF2": -0.7, "optB88-vdW": -0.67, "spread": "0.25 eV (27%)"}, "vibrations": "calculated", "log10_prefactor_per_second_at_400_C": 12.0, "notes_on_the_results": {"doubts": ["By r²SCAN+rVV10 at 400 °C its H could return within a second, so its rate holds only if that H is carried off.", "Its reaction energy is that of a lower form of the product, to which no way was calculated."]}}, "log10_rate_of_the_fastest_reaction_per_site_per_second": {"r²SCAN+rVV10": [5.3, 5.2, 4.7], "rev-vdW-DF2": [5.3, 4.4, 3.5], "optB88-vdW": [5.2, 4.2, 3.3], "spread": [0.1, 1.0, 1.4]}, "other_reactions": [{"equation": "SiMe₃(NMe₂) → SiC₄H₁₂N* + CH₃*", "doubts": ["Some of these results are doubtful; see the notes after them."], "r²SCAN+rVV10": {"top_eV": -0.85}, "notes_on_the_results": {"doubts": ["At 400 °C its product mostly falls back.", "Its reaction energy is that of a lower form of the product, to which no way was calculated."]}}, {"equation": "SiMe₃(NMe₂) → SiMe₃* + NMe₂*", "doubts": ["Some of these results are doubtful; see the notes after them."], "notes_on_the_results": {"doubts": ["No path was found.", "On its path the molecule comes near its periodic image, so the values include that contact."]}}]}, "GaN": {"cell": "1.05 nm², 132 atoms before the gas, 2×2 k-points and 540 eV", "whole_molecule": {"held_by": "1 hydrogen bond between its N and the face's H", "shortest_distances_Å": {"its N to the face's H": 1.92}, "bader_charge_of_the_bound_molecule_e": 0.04, "binding_energy_eV": {"r²SCAN+rVV10": -0.67, "rev-vdW-DF2": -0.57, "optB88-vdW": -0.78, "HSE06-D3(BJ)": -0.67, "ωB97M-V": -0.66, "spread": "0.21 eV (31%)"}, "vibrations": "calculated", "desorption": {"log10_rate_constant_per_second": {"r²SCAN+rVV10": [12.4, "at once", "at once"], "rev-vdW-DF2": ["at once", "at once", "at once"], "optB88-vdW": [11.4, 12.8, "at once"], "HSE06-D3(BJ)": [12.4, "at once", "at once"], "ωB97M-V": [12.5, "at once", "at once"]}}}, "fastest_reaction_by_r²SCAN+rVV10_at_400_C": {"equation": "SiMe₃(NMe₂) → SiC₅H₁₅N(H)*, with what it took from the face in brackets", "doubts": ["Some of these results are doubtful; see the notes after them."], "sort": "a reaction in which the face's O–H bond parts", "bader_charge_of_the_gas's_atoms_at_its_end_e": 0.32, "reaction_energy_eV": {"r²SCAN+rVV10": -0.9, "rev-vdW-DF2": -0.78, "optB88-vdW": -1.01, "HSE06-D3(BJ)": -0.86, "ωB97M-V": -0.88, "spread": "0.23 eV (26%)"}, "vibrations": "calculated", "notes_on_the_results": {"doubts": ["No barrier was found on the path to its product. By r²SCAN+rVV10 at 400 °C its product mostly falls back, so its rate rests on the assumed further step, and would be higher if that is quicker."]}}, "log10_rate_of_the_fastest_reaction_per_site_per_second": {"r²SCAN+rVV10": [-6.0, -7.6, -8.6], "rev-vdW-DF2": [-7.2, -8.5, -9.4], "optB88-vdW": [-5.0, -6.8, -8.0], "HSE06-D3(BJ)": [-6.4, -8.0, -8.9], "ωB97M-V": [-6.2, -7.8, -8.8], "spread": [2.2, 1.7, 1.4]}, "other_reactions": [{"equation": "O–H* + SiMe₃(NMe₂) → O–SiMe₃* + HNMe₂", "doubts": ["Some of these results are doubtful; see the notes after them."], "r²SCAN+rVV10": {"top_eV": 0.6, "reaction_energy_with_the_by_product_in_the_gas_eV": -0.62}, "notes_on_the_results": {"doubts": ["Its saddle is very loose, or another motion's."]}}]}}, "inhibitor_layers": {"Mo(110)": {"form": "a layer of SiC₅H₁₄N from SiMe₃(NMe₂), held by C–Mo and N–Mo bonds (SiMe₃(NMe₂) → SiC₅H₁₄N* + ½ H₂)", "molecules_in_the_cell": 3, "molecules_per_nm2": 2.0, "height_Å": 5.5, "bonds_to_the_face": {"C–Mo": {"for_each_molecule": 2.3, "mean_Å": 2.36}, "N–Mo": {"for_each_molecule": 1.0, "mean_Å": 2.44}}, "share_of_the_face_hidden_from_above": 0.82, "widest_opening_from_above_Å": 1.9, "widest_opening_with_one_missing_Å": 7.2, "energy_of_adding_the_first_eV": {"r²SCAN+rVV10": -1.64, "rev-vdW-DF2": -1.46, "optB88-vdW": -1.42, "spread": "0.22 eV (13%)"}, "loss_by_heat": {"equation": "C₅H₁₄NSi* → CH₂* + C₄H₁₂NSi*", "doubts": ["Only the scission of one of each molecule's Si–C bonds was searched. Its other bonds may part far sooner.", "Some of these results are doubtful; see the notes after them."], "top_eV": {"r²SCAN+rVV10": 0.28, "rev-vdW-DF2": 0.26, "optB88-vdW": 0.36, "spread": "0.10 eV (36%)"}, "vibrations": "calculated and estimated", "log10_rate_of_crossing_its_top_per_molecule_per_second": {"r²SCAN+rVV10": [10.1, 10.6, 11.0], "rev-vdW-DF2": [10.3, 10.8, 11.1], "optB88-vdW": [9.4, 10.1, 10.5], "spread": [0.9, 0.7, 0.6]}, "notes_on_the_results": {"doubts": ["By r²SCAN+rVV10 at 400 °C its product mostly falls back, so its rate of crossing is an upper limit on its decomposing by this path.", "In C₅H₁₄NSi* → CH₂* + C₄H₁₂NSi* nothing was followed to the gas. Its products lie where the path ended, which may be far above their lowest places. So the molecule may decompose nearly as fast as it crosses that top."]}}, "loss_by_H₂": {"equation": "C₅H₁₄NSi* + H₂ → SiMe₃(NMe₂) + H*", "doubts": ["Some of these results are doubtful; see the notes after them."], "reaction_energy_with_the_by_product_in_the_gas_eV": {"r²SCAN+rVV10": 0.46, "rev-vdW-DF2": 0.46, "optB88-vdW": 0.58, "spread": "0.12 eV (26%)"}, "vibrations": "calculated", "notes_on_the_results": {"doubts": ["Its path passes through a minimum at -1.47 eV in r²SCAN+rVV10, and its rate includes the wait there, with another state's vibrations standing in for that minimum's.", "This is of H₂'s binding. The bound molecule has a bond far longer than in the gas (H–H, by 25%), so it's only loosely called whole.", "The layer is crowded, in that its weakest molecule gains 0.4 eV less than a lone one in r²SCAN+rVV10. Any one molecule's loss can relieve that, so a fast loss may only thin the layer."]}}}, "GaN": {"no_layer": "No layer was built, since by r²SCAN+rVV10 the whole molecule leaves within a second even at 100 °C, and no reaction that was found would leave a lasting product within an hour at 1 kPa and up to 400 °C."}}, "precursor_on_a_layer_with_one_molecule_missing": {"Mo(110)": {"note": "These take the layer as given, though r²SCAN+rVV10 doesn't show it to stay at 250 or 400 or 550 °C.", "cell": "1.54 nm², with 130 atoms in the slab and its layer, 2×2 k-points and a cutoff of 540 eV", "not_searched": ["No further reaction was searched, since in the learned potential the precursor reacts freely with the face itself."], "whole_molecule": {"held_by": "bonding of its Mo to the face's Mo, bonding of its O to the face's Mo and bonding of its Cl to the face's Mo", "shortest_distances_Å": {"its Mo to the face's Mo": 2.47}, "height_of_its_Mo_above_the_undisturbed_layer's_highest_heavy_atom_Å": -2.9, "bader_charge_of_the_bound_molecule_e": -2.63, "binding_energy_eV": {"r²SCAN+rVV10": -5.57, "rev-vdW-DF2": -5.04, "optB88-vdW": -5.07, "spread": "0.53 eV (10%)"}, "vibrations": "estimated", "desorption": {"log10_prefactor_per_second_at_400_C": 18.2, "log10_rate_constant_per_second": {"r²SCAN+rVV10": [-34.4, -22.7, -15.3], "rev-vdW-DF2": [-29.3, -18.7, -12.0], "optB88-vdW": [-29.6, -18.9, -12.2], "spread": [5.1, 4.0, 3.3]}}}, "fastest_reaction_by_r²SCAN+rVV10_at_400_C": {"equation": "MoO₂Cl₂ → MoO₂Cl* + Cl*", "doubts": ["Some of these results are doubtful; see the notes after them."], "sort": "scission of its Mo–Cl bond", "vibrations": "from the clean face and estimated", "notes_on_the_results": {"doubts": ["No barrier was found on the path to its product. By r²SCAN+rVV10 at 400 °C its product mostly falls back, so its rate rests on the assumed further step, and would be higher if that is quicker, as when its parts move apart on the metal or one of them desorbs.", "That nothing hinders its way from the gas is the learned potential's finding alone."]}}, "log10_rate_of_the_fastest_reaction_per_site_per_second": {"r²SCAN+rVV10": [-1.2, -1.0, -0.8], "rev-vdW-DF2": [-1.2, -0.9, -0.8], "optB88-vdW": [-1.1, -0.8, -0.7], "spread": [0.1, 0.2, 0.1]}}}, "comparison": {"about": "These are calculated steps on ideal slabs, and no forecast of whether or where a film grows, even where the methods agree. A rule that we built on such steps called 22 of 50 published cases of selective deposition rightly (44%), where always saying “no selectivity” gets 25. What follows comes from the same states as the rates above. The precursor's uptake is how often an empty site gains it for at least a second. Where the bound molecule stays that long, every collision is assumed to count, less any that a calculated saddle before that state turns back. Otherwise it's the collisions times the chance of its likeliest reaction that leaves its central atom there. It has a range where a product can fall back or carry that atom off, or where the whole molecule, if it ignored its neighbours, would fill most sites but leaves within a second, as the further step that uses that state up takes a second or no time. Where r²SCAN+rVV10 has a by-product leave within that second, its calculated exit is the further step, and gives no range. By our own criterion the inhibitor stays where a lone molecule takes the layer's form within 100 s at 100 Pa, and then can't return to the gas within a second. A form that loses an H to a metal, or an acidic one to a bare metallic nitride's N or a metal's adsorbed O (whose hop to the metal is assumed), stays instead unless it's over 0.2 eV uphill in free energy, with that H adsorbed or gone as H₂ at 0.1 Pa, and always where we lack the H's energy. The layer is then taken to be complete, unless heat removes one of its molecules, or takes one over the top of a scission on a metal (other than a β hydrogen's), within a second, which may only thin it, and the precursor then has no rate. Nor has it where a form that wouldn't last crosses such a top, or loses one of two fragments other than H, sooner than it returns to the gas. Otherwise, where no form stays the surface is taken to be clean, though a few molecules may still break there, and where only another form does, whose layer wasn't calculated, the precursor has no rate. A layer is full by our own cut-off on what a further molecule gains, and a missing molecule's site is as it was before the inhibitor came. Further bonds, cross-links and reactions of a molecule's leftover ligands are left out, and only a few sorts of loss were searched. A form that has given off a by-product is assumed not to return, though on a hydroxylated oxide it might, by taking a neighbouring OH's proton.", "the_inhibitor's_fate": {"Mo(110)": {"note": "These leave out a possible way of decomposing, which wasn't searched.", "r²SCAN+rVV10": ["thins or decomposes", "thins or decomposes", "thins or decomposes"], "rev-vdW-DF2": ["thins or decomposes", "thins or decomposes", "thins or decomposes"], "optB88-vdW": ["thins or decomposes", "thins or decomposes", "thins or decomposes"]}, "GaN": {"r²SCAN+rVV10": ["reacts too slowly to stay", "reacts too slowly to stay", "reacts too slowly to stay"], "rev-vdW-DF2": ["reacts too slowly to stay", "reacts too slowly to stay", "reacts too slowly to stay"], "optB88-vdW": ["reacts too slowly to stay", "reacts too slowly to stay", "reacts too slowly to stay"], "HSE06-D3(BJ)": ["reacts too slowly to stay", "reacts too slowly to stay", "reacts too slowly to stay"], "ωB97M-V": ["reacts too slowly to stay", "reacts too slowly to stay", "reacts too slowly to stay"]}}, "log10_of_the_precursor's_uptake_on_Mo(110)_over_that_on_GaN": {"without the inhibitor": {"r²SCAN+rVV10": ["0.2 to 1.3", "1.3 to 2.5", "2.3 to 3.3"], "rev-vdW-DF2": ["2.3 to 5.2", "3.3 to 5.6", "3.9 to 5.8"], "optB88-vdW": ["0.8 to 4.0", "2.1 to 4.6", "2.9 to 5.0"], "spread": [3.9, 3.1, 2.5]}}, "at_400_C": {"without the inhibitor": "By r²SCAN+rVV10, on Mo(110) the precursor binds by 5.1 eV and stays, and is assumed to be taken up at every collision, which is an upper limit, as any barrier on its way in is left out. On Mo(110) its bound state already has a bond far longer than in the gas, and so is partly reacted. On GaN the precursor is taken up by reacting (O–H* + MoO₂Cl₂ → O–MoO₂Cl* + HCl), at about 10^2 s⁻¹, or at about 10^3 s⁻¹ if the product of another path (O–H* + MoO₂Cl₂ → O–MoOCl₂(OH)*), which can fall back, is used up at once. On GaN part of that reaction's way has no calculated top, so the rate may be too high. On GaN that reaction may have an easier way than the one that is given, so the rate may be too low. Its calculated uptake is at least tenfold faster on Mo(110) by all 3 methods. It's over 1 s⁻¹ on both by r²SCAN+rVV10."}}, "run_times": {"about": "Measured hours of all the calculations that this pair draws on, most of which other records share. A card is a GPU.", "programs": ["dft", "dft", "PET-MAD-S 1.6.0", "dft-python", "simple-dftd3 1.7"], "r²SCAN+rVV10": {"core_hours": 1760.7}, "rev-vdW-DF2": {"core_hours": 131.89}, "optB88-vdW": {"core_hours": 126.53}, "HSE06-D3(BJ)": {"core_hours": 184.73}, "ωB97M-V": {"core_hours": 409.22, "card_hours": 0.01}, "searches, and other runs": {"core_hours": 489.31, "card_hours": 0.2}}}